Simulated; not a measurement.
{"formula": "V5Ru2Ir", "space_group": "I4/mmm", "property": "Mössbauer parameters", "of": {"nucleus": "193Ir"}, "method": {"name": "r²SCAN", "program": "dft", "known_error": "These runs use the DFT code's usual PAW data, as the ground state did."}, "notes": ["The hyperfine field rests on the calculated magnetic order, leaves out its orbital and dipolar parts, which can be as large, and isn't given as a value. It has hardly been tested at this nucleus, and may be several times off.", "Spin–orbit coupling is left out, which can move the gradients at and beside Ir. In our tests it moved some heavy elements' by next to nothing, and Bi's in Bi₂Se₃ by over half.", "The gradients are those of the magnetic state, whose order, uneven filling of the orbitals or slight distortion can give a site a gradient or an asymmetry that the structure's symmetry forbids.", "The remaining notes are on the crystal's structure and ground state.", "r²SCAN can give a metal moments that are too large, or that the real one lacks, and can choose the wrong order."], "values": {"sites": {"Ir": {"isomer_shift_mm_per_s": 2.06, "quadrupole_splitting_mm_per_s": 1.78, "Vzz_1e21_V_per_m2": 11.5, "asymmetry": 0, "Vzz_axis": "along c", "contact_hyperfine_field_T": null}}}, "structure": {"cell": {"a": 4.229, "c": 11.982}, "sites": [["V", "2a", 0, 0, 0], ["V", "8g", 0, 0.5, 0.1243], ["Ru", "4e", 0, 0, 0.2511], ["Ir", "2b", 0, 0, 0.5]], "relaxed_in": "r²SCAN", "starting_structure": "a calculated one from the Alexandria database"}, "ground_state": {"method": "r²SCAN", "program": "dft", "energy_above_hull_meV_per_atom": 47, "magnetic_order": "ferrimagnetic"}, "notes_on_the_results": {"notes": ["The parameters are for atoms at rest. Velocities are for the γ ray of 73 keV. The splitting has the sign of eQVzz, for the ground level's tabulated quadrupole moment Q of +751 mb (Stone, IAEA, INDC(NDS)-0833, 2021).", "At Ir the calculation gives a contact hyperfine field of −27.0 T, counted as positive along the crystal's net spin moment.", "By Löwdin's projections in the DFT code, Ir's d orbitals hold 7.86 electrons, and dxy + dx²−y² − (dxz + dyz)/2 − dz² is +0.03, with z along the axis of Vzz. These counts move charge from anions to cations, so they compare only between sites with like neighbours, and to about 0.03 electron. A positive imbalance makes Vzz more positive, but uneven p orbitals, which aren't counted, often outweigh it.", "The isomer shift is against Ir metal, from the density at the nucleus by a straight line that is fitted to the measured shifts of 7 sites. So few sites make the known error itself unsure, and five of them are complex ions, which we calculated in salts of our own choice."]}, "run_times": {"this_property": ["r²SCAN single point with electric field gradients (8 atoms, 4,000 k-points, spin-polarised): 50 s on 16 vCPUs (Intel Xeon).", "r²SCAN single point with electric field gradients on a coarser k-mesh as a check (8 atoms, 1,728 k-points, spin-polarised): 4.5 min on 4 vCPUs (Intel Xeon).", "r²SCAN single point (8 atoms, 864 k-points, spin-polarised): 93 s on 4 vCPUs (AMD EPYC).", "Together these used 38 vCPU-minutes."]}}